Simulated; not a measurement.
{"formula": "In12Ga3Sn", "space_group": "Pmmm", "property": "Mössbauer parameters", "of": {"nucleus": "119Sn"}, "method": {"name": "r²SCAN", "program": "dft", "known_error": "In our tests its isomer shifts missed 27 measured ones by 0.12 mm/s on average, and its splittings were typically a quarter off, and too large for tin(II)."}, "notes": ["The parameters are for atoms at rest. Velocities are for the γ ray of 23.87 keV. The splitting has the sign of eQVzz, for the excited level's tabulated quadrupole moment Q of −132 mb (Stone, IAEA, INDC(NDS)-0833, 2021).", "The isomer shift is against CaSnO₃ or SnO₂, from the density at the nucleus by a straight line that is fitted to the measured shifts of 27 sites. How well it ranks similar crystals hasn't been tested.", "Spin–orbit coupling is left out, which can move the gradients at and beside In and Sn. In our tests it moved some heavy elements' by next to nothing, and Bi's in Bi₂Se₃ by over half.", "The remaining notes are on the crystal's structure and ground state.", "r²SCAN puts grey tin, the reference for Sn, about 0.1 eV per atom too far below white tin, the metal (against the real difference in Mehl et al., arXiv:2010.07168). So a metal's formation energy can be about 0.1 eV too high for each Sn atom, as our fit to measured intermetallics also finds, with a wide scatter. That changes its energy above the hull only where elemental Sn is a competing phase."], "structure": {"cell": {"a": 4.446, "b": 5.038, "c": 17.777}, "sites": [["In", "1a", 0, 0, 0], ["In", "1c", 0, 0, 0.5], ["In", "2q", 0, 0, 0.2469], ["In", "2r", 0, 0.5, 0.1219], ["In", "2r", 0, 0.5, 0.3645], ["In", "2s", 0.5, 0, 0.1235], ["In", "2s", 0.5, 0, 0.371], ["Ga", "1f", 0.5, 0.5, 0], ["Ga", "2t", 0.5, 0.5, 0.2425], ["Sn", "1h", 0.5, 0.5, 0.5]], "relaxed_in": "r²SCAN", "starting_structure": "a calculated one from the Alexandria database"}, "values": {"sites": {"Sn": {"isomer_shift_mm_per_s": 2.83, "quadrupole_splitting_mm_per_s": -0.19, "Vzz_1e21_V_per_m2": 2.2, "asymmetry": 0.54, "Vzz_axis": "along b"}}}, "ground_state": {"method": "r²SCAN", "program": "dft", "energy_above_hull_meV_per_atom": 61, "magnetic_order": "none"}, "notes_on_the_results": {"notes": ["At Sn, a coarser mesh of k-points changes the quadrupole splitting by 0.04 mm/s.", "By Löwdin's projections, Sn's valence shell holds 1.57 s and 2.27 p electrons, of which the p orbital along the axis of Vzz holds 0.73 electrons, and the two across it 0.77 each on average. These counts move charge from anions to cations, so they compare only between sites with like neighbours, and to about 0.03 electron. In our tests an imbalance of under 0.2 electron followed the gradient poorly. In a few test crystals an s electron was worth about +3.6 mm/s of shift, and a p electron −0.4."]}, "run_times": {"this_property": ["r²SCAN single point with electric field gradients, 2 runs (16 atoms): 16 s (224 k-points) and 20 s (504 k-points) on 16 vCPUs (AMD EPYC).", "r²SCAN single point (16 atoms, 576 k-points): 31 s on 16 vCPUs (AMD EPYC).", "Together these used 18 vCPU-minutes."]}}